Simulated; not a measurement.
{"formula": "Ba2(H2PO3)2(C2O4)", "space_group": "C2/c", "property": "effective masses", "method": {"name": "r²SCAN+rVV10 without spin–orbit coupling or phonons, as the bare bands' conductivity masses, averaged over each edge's carriers at 300 K", "program": "The DFT code and BoltzTraP2 26.3.1"}, "notes": ["A carrier's mass is the harmonic mean over directions.", "The distance to the next band is the least at one k-point, among the states within 0.1 eV of the edge.", "A density-of-states mass gives the effective density of states at 300 K, and can lie under the conductivity mass where a band isn't parabolic.", "Coordinates of k are in the reciprocal axes of the conventional cell.", "The remaining notes are on the crystal's structure and ground state.", "The gap in r²SCAN+rVV10 is typically 20 to 30% too narrow, by our tests."], "caution": "Some of these results are doubtful; see the notes after them.", "values": {"electron_mass_mₑ": 4.8, "electron_masses_by_direction_mₑ": {"at 8° from the normal to the ab plane": 3.3, "at 8° from a": 4.9, "along b": 7.9}, "electron_density_of_states_mass_mₑ": 4.0, "effective_density_of_conduction_states_at_300_K_per_cm3": 2e+20, "conduction_bottom_at": "zone-boundary point k = (1, 0, 0)", "distance_to_the_next_conduction_band_eV": 0.05, "hole_mass_mₑ": 7.0, "hole_masses_by_direction_mₑ": {"along c": 2.7, "normal to the bc plane": 31, "along b": 38}, "hole_density_of_states_mass_mₑ": 9.8, "effective_density_of_valence_states_at_300_K_per_cm3": 7.7e+20, "valence_top_at": "Γ", "distance_to_the_next_valence_band_eV": 0.0}, "structure": {"cell": {"a": 12.338, "b": 7.861, "c": 11.084, "beta": 114.8}, "sites": [["Ba", "8f", 0.21, 0.2086, 0.1832], ["H", "8f", 0.0103, 0.4808, 0.8785], ["H", "8f", 0.0658, 0.1764, 0.5099], ["C", "8f", 0.0109, 0.1406, 0.8241], ["P", "8f", 0.111, 0.4158, 0.4387], ["O", "8f", 0.0509, 0.2319, 0.4224], ["O", "8f", 0.0787, 0.107, 0.6519], ["O", "8f", 0.1123, 0.1818, 0.9072], ["O", "8f", 0.1747, 0.4619, 0.5835], ["O", "8f", 0.1811, 0.4237, 0.3556]], "relaxed_in": "r²SCAN+rVV10", "starting_structure": "a measured one from the Crystallography Open Database"}, "ground_state": {"method": "r²SCAN+rVV10", "program": "dft", "energy_above_hull_meV_per_atom": 148, "magnetic_order": "none"}, "notes_on_the_results": {"on_the_method": {"known_error": "We have no test on bands as narrow as its electrons' and holes', whose masses depend strongly on the functional, and whose real carriers often hop as small polarons."}}, "run_times": {"this_property": ["r²SCAN+rVV10 single point with band energies, 5 runs (40 atoms, 24 k-points): from 14 s (bands at 39 k-points) to 63 s (bands at 266 k-points) on 16 vCPUs (AMD EPYC), summing to 3.7 min.", "BoltzTraP2, band interpolation and Boltzmann transport (40 atoms, 8 bands, 381 irreducible k-points): 7 s on 4 vCPUs (AMD EPYC).", "Together these used 60 vCPU-minutes."]}}